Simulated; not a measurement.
{"formula": "ZrTiTe4", "space_group": "P2/m", "property": "relaxed structure and formation energy", "method": {"name": "r²SCAN+rVV10", "program": "dft", "known_error": "On layered crystals in our tests, it missed measured formation enthalpies by 0.08 eV per atom and volumes by 1.9% on average. Its competing phases and elements may have used any of our builds. Put on one zero, their energies agreed within 0.13 meV per atom in nine of ten, but about one magnetic run in fifty ended in another state."}, "notes": ["A learned potential took the relaxation's first steps, and DFT finished it. No distortion of lower symmetry was looked for, except any that an order of spins or orbitals brings, so the crystal may be unstable against one.", "The values with spin–orbit coupling rest on a further run, with no atom moved. All the others leave it out.", "The hull is built from a list of measured and predicted phases of these elements, in the same method. Most of those were relaxed by a learned potential and then loosely by DFT, which in a few left the potential's cell as it was.", "In our tests the cohesive energies of 22 transition metals missed by 0.4 eV per atom on average, and a compound carries its elements' errors in proportion.", "The states at the Fermi level are averaged over about 0.1 eV.", "A label such as Te1 counts that element's sites, in the structure's order.", "The formation energy is relative to ω-Zr (lower in r²SCAN+rVV10 than its usual form), ω-Ti (lower in r²SCAN+rVV10 than its usual form) and trigonal Te.", "Our list of phases has no other structure of this formula, so none was compared."], "values": {"formation_energy_eV_per_atom": -0.929, "energy_above_hull_meV_per_atom": 15, "cohesive_energy_eV_per_atom": 4.41, "band_gap_eV": 0.0, "states_at_fermi_level_per_eV_per_atom": 0.33, "unenhanced_sommerfeld_coefficient_mJ_per_K2_per_mol_of_atoms": 0.78, "density_g_per_cm3": 6.18, "volume_Å3_per_atom": 29.11, "magnetic_order": "none", "formation_energy_with_spin_orbit_eV_per_atom": -0.925, "band_gap_with_spin_orbit_eV": 0.0, "states_at_fermi_level_with_spin_orbit_per_eV_per_atom": 0.37, "dimensions_of_bonding": 2, "is_polar": false, "nearest_neighbours_Å": {"Ti–Te": 2.79, "Zr–Te": 2.88}, "neighbours": {"Zr": "6 Te at 2.88 Å [ZrTe₆ octahedron, angles 85 to 95°]", "Ti": "6 Te (4 at 2.79 and 2 at 2.80 Å) [TiTe₆ octahedron, angles 85 to 95°]", "Te1": "2 Ti at 2.79 Å and 1 Zr at 2.88 Å", "Te2": "1 Ti at 2.80 Å and 2 Zr at 2.88 Å"}, "shortest_distances_of_other_pairs_Å": {"Zr–Zr": 3.89, "Ti–Ti": 3.89, "Zr–Ti": 3.89}, "lowest_mixture_of_other_formulas": [{"formula": "TiTe2", "space_group": "P-3m1", "share_of_atoms": 0.5, "formation_energy_eV_per_atom": -0.83, "structure_is_from": "the Materials Project"}, {"formula": "ZrTe2", "space_group": "P-3m1", "share_of_atoms": 0.5, "formation_energy_eV_per_atom": -1.057, "structure_is_from": "the Materials Project"}], "energy_above_that_mixture_meV_per_atom": 15}, "structure": {"cell": {"a": 6.744, "b": 3.889, "c": 6.658, "beta": 90.03}, "sites": [["Zr", "1a", 0, 0, 0], ["Ti", "1e", 0.5, 0.5, 0], ["Te", "2m", 0.344, 0, 0.2556], ["Te", "2n", 0.1768, 0.5, 0.735]], "relaxed_in": "r²SCAN+rVV10", "before_relaxation": {"source": "a calculated one from the Materials Project", "space_group": "P2/m", "cell": {"a": 6.793, "b": 3.925, "c": 6.869, "beta": 90.12}, "sites": [["Zr", "1a", 0, 0, 0], ["Ti", "1e", 0.5, 0.5, 0], ["Te", "2m", 0.3444, 0, 0.247], ["Te", "2n", 0.1763, 0.5, 0.7444]]}}, "notes_on_the_results": {"notes": ["Through its 6 Te, Zr shares edges with 2 Zr and 4 Ti. Through its 6 Te, Ti shares edges with 4 Zr and 2 Ti.", "The strongest bonds, judged by their lengths, form layers, and the shortest contact between those is Te–Te at 3.87 Å.", "The relaxed crystal is itself among the listed phases, one from the Materials Project, and the Materials Project or the COD lists a sample in its space group.", "No lower state came from starting with parallel or opposed spins."]}, "run_times": {"relaxation_and_ground_state": ["r²SCAN+rVV10 single point, 6 runs (6 atoms): from 8 s (180 k-points, light settings) to 16 s (180 k-points, spin-polarised, light settings) on 4 vCPUs (AMD EPYC), summing to 71 s.", "r²SCAN+rVV10 single point, 4 runs (12 atoms, 96 k-points, spin-polarised, light settings): 9 to 12 s each on 16 vCPUs (AMD EPYC), summing to 42 s.", "r²SCAN+rVV10 relaxation, 2 runs (6 atoms): 13 s (216 k-points, 7 steps) and 17 s (504 k-points, 5 steps) on 16 vCPUs (AMD EPYC).", "r²SCAN+rVV10 single point with band energies (6 atoms, 240 k-points, bands at 361 k-points): 8 s on 16 vCPUs (AMD EPYC).", "r²SCAN+rVV10 single point with density of states (6 atoms, 108 k-points, 864-point k-mesh for the density of states): 7 s on 16 vCPUs (AMD EPYC).", "r²SCAN+rVV10+SOC single point with density of states (6 atoms, 108 k-points, 864-point k-mesh for the density of states): 22 s on 16 vCPUs (AMD EPYC).", "Together these used 34 vCPU-minutes."]}}